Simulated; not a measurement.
{"fragment": "cyclo[CH2CH2CHCHCH]", "formula": "C5H7", "face": "CoAl(110)", "about": "Part of a network of reactions for the thermal atomic layer deposition of CoAl on itself. The slab was cut from the crystal at rev-vdW-DF2's lattice (a = 2.839 Å), and is 6.2 Å thick, with its lowest 50% of atoms held and Al and Co outermost. It's the face that NiAl and RhAl have lowest in rev-vdW-DF2, and its surface energy is 5% above that of CoAl's own lowest, (210), at the middle of the film's range of chemical potentials. In rev-vdW-DF2's tests of this slab with Cl, CO and an adatom, a finer k-mesh than the energies' moved an energy of adsorption by up to 0.02 eV (0.8%), a wider cell (where the site was the same) by 0.006 eV (0.3%), and more held layers by 0.04 eV (1.9%), where the percentages are of those energies' mean size. The clean slab has no moment in rev-vdW-DF2, but r²SCAN+rVV10 has a magnetic state that is 41 meV an atom lower, which isn't used.", "method": "Plane-wave PAW DFT. rev-vdW-DF2 made the structures and vibrations, from starts that learned potentials proposed, and r²SCAN+rVV10, optB88-vdW and RPBE are single points on those structures. optB88-vdW is close kin to rev-vdW-DF2, so their agreement shows little, and RPBE has no dispersion, so it binds large fragments too weakly. A star marks what is adsorbed. Each fragment is alone in its cell on a clean face, where a film that grows is crowded and rough. Energies are electronic, with no zero-point energy unless they say so. The slab is Al32Co32, with its lowest 32 atoms held, in a cell of 0.91 nm² by 22.5 Å, with a dipole correction. Its k-mesh is 2×2 shifted for structures and 3×3 shifted for energies, which are extrapolated from a Gaussian smearing of 0.2 eV. Each energy had a search for lower electronic states. rev-vdW-DF2's also tested for a magnet, and the other methods have spin only where it found one. Free molecules and solids were relaxed in rev-vdW-DF2 too, in cells and meshes of their own, and each method has one cutoff for them and the slab. Atoms count as bonded within 1.22 times the sum of their covalent radii plus 0.1 Å, and hollows of different stacking aren't told apart. Wavenumbers are with the slab held still, so by the reduced mass the stretch of a bond to one of its atoms is too low, by up to about half where that atom is much the lighter.", "search": "The learned potential PET-MAD relaxed 112 starts, which were made by docking it at random sites. It then tried 96 changes to the lowest. Another learned potential relaxed 144 more starts. DFT relaxed 4 of the proposed structures.", "known_errors": ["Against 9 binding energies of H, O and small molecules on Ru, Rh and Ir, derived from measurements, the mean absolute error was 0.33 eV (29% of the mean size) in rev-vdW-DF2, 0.49 (43%) in r²SCAN+rVV10, 0.33 (29%) in optB88-vdW and 0.29 (25%) in RPBE. In rev-vdW-DF2, all of them were too strong. RPBE's error is mostly that of NH₃ and two alkanes, which it binds too weakly or not at all. In rev-vdW-DF2, 7 differences between them of over 0.2 eV (0.61 on average) were 25% off, and 100% had the right sign. So rev-vdW-DF2 missed our pass mark (0.2 eV and 25%, with differences under 50% off and 85% right in sign). Trends between faces are barely tested. No measured case had a halogen, a precursor or a large ligand, or was on Mo or a compound.", "A random 75 early fragments were searched again, about three times as hard and from another seed. In rev-vdW-DF2 that found a state over 0.1 eV lower (3% of a mean formation energy) in 6 of them, by at most 0.8 eV. The larger ones among them had had about 50 to 65 starts on PET-MAD, where later ones have 112."], "first_starts_that_became_something_else_on_PET-MAD": {"cyclo[CCHCH2CH2CH]* + H*": 2, "cyclo[CCH2CH2CHCH]* + H*": 1}, "formation_energy_eV": {"reaction": "5 CH4(g) → cyclo[CH2CH2CHCHCH]* + 6.5 H2(g)", "rev-vdW-DF2": 3.98, "r²SCAN+rVV10": 4.45, "optB88-vdW": 4.09, "RPBE": 5.73, "range": "1.75 eV, 38% of their mean size (0.47 eV without RPBE)", "signs": "agree"}, "in_rev-vdW-DF2": {"bonded": "C to 1 Al and 2 Co; C to 1 Co (×2)", "bonds_to_the_slab_Å": {"C1–Co(s)": [2.28, 2.3], "C1–Al(s)": [2.38], "C3–Co(s)": [2.02], "C11–Co(s)": [2.03]}, "own_bonds_Å": {"C1–C3": 1.47, "C3–C5": 1.54, "C5–C8": 1.56, "C1–C11": 1.47, "C8–C11": 1.54}, "bader_charge_e": -0.63, "bader_charges_e": {"C1": -0.35, "C3": -0.16, "C5": 0.01, "C8": 0.0, "C11": -0.16}, "work_function_eV": {"clean": 5.0, "with_it": 4.27}, "d_band_centre_of_the_bonded_atoms_when_clean_eV": -0.72, "largest_move_of_a_slab_atom_Å": 0.19, "wavenumbers_cm-1": "62 84 98 180 227 287 389 491 681 694 761 815 862 889 903 910 973 984 1046 1068 1127 1191 1203 1216 1231 1287 1311 1422 1434 2859 2871 2881 2929 2948 3032 3034", "poses_and_their_eV_above_it_on_the_structures_mesh": [["C to 1 Al and 2 Co; C to 1 Co (×2)", 0.0], ["C to 1 Co (×2); C to 1 Al and 2 Co", 0.26], ["C to 1 Co (×3); H to 1 Co; C to 1 Al and 1 Co", 0.33], ["C to 1 Al and 2 Co; H to 1 Co; C to 1 Al; C to 1 Co", 0.47]], "structure_Å": "C1 0.00 0.00 1.72; H2 -0.88 0.60 2.04; C3 1.33 0.56 1.99; H4 1.36 1.56 2.43; C5 2.13 -0.50 2.76; H6 2.26 -0.16 3.80; H7 3.15 -0.67 2.37; C8 1.27 -1.80 2.74; H9 1.02 -2.12 3.76; H10 1.82 -2.65 2.29; C11 -0.03 -1.44 1.99; H12 -0.94 -1.85 2.44; Al(s) -1.24 0.90 -0.10; Co(s) -0.31 -1.43 -0.02; Co(s) 1.28 0.81 -0.02"}, "run_times": ["a search for a fragment's poses with the learned potential PET-MAD (76 atoms): 509 s on 16 vCPUs (AMD EPYC).", "relaxations with a learned potential, and not DFT (76 atoms): 14 s on one shared H100.", "rev-vdW-DF2 relaxation of a slab, 5 runs (64 to 76 atoms): 17 to 213 s each on 16 vCPUs (AMD EPYC).", "rev-vdW-DF2 single point on a slab, with a search for lower electronic states, 3 runs (64 to 76 atoms): 11 to 435 s each on 16 vCPUs (AMD EPYC).", "r²SCAN+rVV10 single point on a slab, with a search for lower electronic states, 2 runs (64 to 76 atoms): 62 to 108 s each on 16 vCPUs (AMD EPYC).", "optB88-vdW single point on a slab, with a search for lower electronic states, 2 runs (64 to 76 atoms): 23 to 51 s each on 16 vCPUs (AMD EPYC).", "RPBE single point on a slab, with a search for lower electronic states, 2 runs (64 to 76 atoms): 15 to 42 s each on 16 vCPUs (AMD EPYC).", "rev-vdW-DF2 force constants of an adsorbate by finite differences in the DFT code, 2 runs (76 atoms): 422 to 464 s each on 16 vCPUs (AMD EPYC)."]}